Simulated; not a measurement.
{"formula": "MgFeP4O12", "space_group": "C2/c", "property": "phonon spectrum", "method": {"name": "harmonic phonons by finite displacements in r²SCAN+U", "program": "The DFT code for the forces and phonopy 4.13 for the interpolation, with our own scripts for the force constants and sums", "known_error": "In our tests of r²SCAN on magnetic insulators, mostly with a U, the highest optical frequency at Γ, without any longitudinal shift, was typically 1% from the measured one and at worst 35% (17 crystals), and the entropy, which lacks the spins' part, up to 22% too low (4)."}, "notes": ["The force constants are from frozen waves at 6 distinct wavevectors, on a superlattice that is at least 14 Å across.", "The LO–TO splitting is from Born charges and ε∞ found by perturbation theory with PBEsol+U, on the crystal as relaxed in PBEsol+U, with a U of 3.5 eV on Fe, so the longitudinal modes and the highest frequency are less sure than the rest.", "The optical frequencies at Γ are without the shift of the longitudinal modes.", "The sums over the modes are given whether or not the crystal survives to each temperature, and leave out anharmonicity, thermal expansion and the spins' part.", "An instability between the calculated wavevectors could be missed, as could a weak one to a uniform strain.", "The Debye temperature is that of a Debye spectrum with the same mean frequency, and can lie far from the usual one, which rests on the sound waves.", "The dispersion's lines are in the reciprocal axes of the conventional cell, and run from Γ up to the wave that doubles the primitive cell. A point with * is interpolated, which is least sure for the lowest branches, and can make a real mode imaginary. At ζ = 0 the longitudinal modes have their shift for that direction. Only the lowest and the highest modes are listed, and … stands for the rest.", "Wavevectors q are in the reciprocal axes of the conventional cell.", "The remaining notes are on the crystal's structure and ground state.", "In our tests on oxides, the gap in r²SCAN with a U missed measured ones by 0.5 eV on average, and was about as often too wide as too narrow.", "r²SCAN+U can choose the wrong magnetic order, or give one to a crystal that really has none."], "values": {"has_imaginary_modes": false, "highest_frequency_cm-1": 1378, "optical_frequencies_at_gamma_cm-1": [75, 85, 94, 97, 98, 108, 126, 130, 141, 143, 157, 164, 170, 181, 184, 188, 195, 198, 205, 206, 207, 217, 221, 229, 230, 241, 245, 247, 249, 282, 286, 290, 291, 298, 302, 302, 318, 324, 329, 331, 331, 342, 343, 344, 359, 377, 383, 384, 391, 399, 408, 413, 416, 434, 447, 450, 450, 458, 466, 494, 501, 501, 515, 522, 540, 542, 562, 563, 569, 573, 583, 585, 597, 656, 673, 698, 700, 733, 734, 781, 808, 914, 914, 1004, 1016, 1022, 1035, 1053, 1064, 1070, 1081, 1099, 1112, 1120, 1120, 1143, 1164, 1254, 1262, 1264, 1294, 1301, 1326, 1326, 1339], "highest_longitudinal_frequency_at_gamma_cm-1": 1370, "frequencies_at_zone_boundary_cm-1": {"q = (1, 0, 0)": [51, 85, 86, 102, 102, 105, 106, 107, 115, 119, 133, 139, 141, 151, 164, 171, 177, 179, 181, 194, 194, 198, 202, 203, 210, 212, 227, 238, 238, 241, 266, 267, 277, 278, 279, 283, 286, 292, 307, 319, 324, 334, 335, 340, 344, 347, 356, 365, 373, 386, 395, 398, 400, 406, 406, 414, 440, 442, 443, 454, 455, 458, 490, 493, 508, 518, 527, 548, 549, 557, 562, 567, 579, 583, 586, 597, 662, 678, 695, 705, 733, 755, 777, 800, 914, 914, 995, 1019, 1042, 1045, 1066, 1074, 1079, 1114, 1116, 1116, 1123, 1126, 1132, 1160, 1251, 1262, 1267, 1287, 1306, 1306, 1332, 1378], "q = (0, 0, 1/2)": [64, 64, 76, 76, 79, 79, 107, 107, 111, 111, 127, 127, 152, 152, 157, 157, 173, 173, 193, 193, 202, 202, 209, 209, 216, 216, 234, 234, 242, 242, 261, 261, 277, 277, 292, 292, 301, 301, 311, 311, 325, 325, 332, 332, 350, 350, 353, 353, 372, 372, 397, 397, 405, 405, 415, 415, 441, 441, 448, 448, 463, 463, 506, 506, 518, 518, 522, 522, 564, 564, 567, 567, 578, 578, 592, 592, 666, 666, 705, 705, 733, 733, 795, 795, 914, 914, 1023, 1023, 1034, 1034, 1064, 1064, 1077, 1077, 1108, 1108, 1121, 1121, 1155, 1155, 1257, 1257, 1291, 1291, 1322, 1322, 1344, 1344], "q = (1/2, 1/2, 1/2)": [66, 75, 80, 88, 92, 95, 95, 101, 113, 115, 125, 143, 151, 151, 158, 169, 173, 184, 188, 189, 196, 199, 201, 211, 214, 217, 226, 228, 233, 248, 250, 265, 266, 278, 286, 292, 302, 303, 305, 308, 323, 336, 338, 342, 348, 349, 351, 367, 377, 388, 391, 392, 395, 402, 407, 407, 436, 437, 453, 454, 457, 463, 504, 509, 510, 514, 523, 533, 556, 565, 570, 571, 579, 583, 592, 592, 661, 662, 700, 702, 732, 745, 790, 798, 914, 914, 1009, 1015, 1040, 1045, 1065, 1072, 1081, 1086, 1105, 1107, 1123, 1128, 1147, 1155, 1263, 1269, 1271, 1294, 1306, 1311, 1333, 1369], "q = (1/2, 1/2, 0)": [71, 78, 79, 94, 95, 97, 99, 104, 109, 120, 133, 136, 138, 142, 157, 160, 164, 179, 188, 191, 200, 200, 203, 212, 215, 220, 228, 234, 234, 247, 262, 263, 268, 279, 285, 287, 290, 296, 304, 308, 322, 334, 338, 339, 348, 350, 353, 370, 379, 382, 392, 401, 403, 404, 405, 421, 432, 445, 446, 453, 454, 466, 495, 504, 513, 517, 523, 524, 564, 566, 571, 572, 576, 586, 590, 592, 656, 668, 695, 702, 730, 748, 792, 801, 914, 914, 1002, 1007, 1039, 1057, 1068, 1073, 1078, 1087, 1105, 1114, 1123, 1140, 1144, 1158, 1258, 1260, 1277, 1295, 1304, 1313, 1327, 1368], "q = (1, 0, 1/2)": [72, 72, 80, 80, 101, 101, 119, 119, 127, 127, 146, 146, 149, 149, 153, 153, 172, 172, 181, 181, 192, 192, 205, 205, 216, 216, 229, 229, 244, 244, 264, 264, 275, 275, 291, 291, 294, 294, 303, 303, 334, 334, 337, 337, 348, 348, 352, 352, 379, 379, 392, 392, 406, 406, 408, 408, 439, 439, 454, 454, 455, 455, 505, 505, 519, 519, 526, 526, 553, 553, 562, 562, 582, 582, 592, 592, 665, 665, 702, 702, 740, 740, 792, 792, 914, 914, 1018, 1018, 1029, 1029, 1076, 1076, 1091, 1091, 1113, 1113, 1122, 1122, 1145, 1145, 1257, 1257, 1279, 1279, 1315, 1315, 1352, 1352]}, "dispersion_cm-1": {"(ζ, 0, 0)": {"ζ = 0": [0, 0, 0, 75, 85, 94, 98, 98, 108, 126, 130, 141, 143, 159, 164, 170, 182, "…", 1264, 1294, 1305, 1326, 1326, 1339], "ζ = 1/2*": [44, 57, 76, 76, 87, 96, 102, 110, 111, 116, 122, 139, 145, 157, 163, "…", 1294, 1305, 1306, 1329, 1365], "ζ = 1": [51, 85, 86, 102, 102, 105, 106, 107, 115, 119, 133, 139, 141, 151, 163, "…", 1287, 1306, 1306, 1332, 1378]}, "(0, ζ, 0)": {"ζ = 0": [0, 0, 0, 75, 85, 94, 97, 99, 108, 127, 130, 143, 143, 157, 164, 170, 181, "…", 1274, 1294, 1301, 1326, 1326, 1370], "ζ = 1/2*": [70, 79, 82, 92, 92, 99, 104, 110, 111, 125, 132, 133, 142, 150, 157, 159, "…", 1286, 1296, 1321, 1327, 1373], "ζ = 1": [51, 85, 86, 102, 102, 105, 106, 107, 115, 119, 133, 139, 141, 151, 163, "…", 1287, 1306, 1306, 1332, 1378]}, "(0, 0, ζ)": {"ζ = 0": [0, 0, 0, 75, 85, 94, 97, 98, 108, 126, 130, 141, 143, 161, 164, 170, 181, "…", 1281, 1294, 1326, 1326, 1339, 1343], "ζ = 1/4*": [34, 45, 53, 79, 79, 94, 95, 100, 110, 117, 129, 141, 145, 152, 163, "…", 1294, 1323, 1324, 1342, 1344], "ζ = 1/2": [64, 64, 76, 76, 79, 79, 107, 107, 111, 111, 127, 127, 152, 152, 157, 157, 173, 173, 193, 193, 202, 202, 209, 209, 216, 216, 234, 234, 242, 242, "…", 1155, 1155, 1257, 1257, 1291, 1291, 1322, 1322, 1344, 1344]}}, "density_of_states": {"bin_width_cm-1": 100, "percent_of_modes": [6, 14, 15, 14, 10, 12, 2, 5, 0, 2, 7, 6, 4, 4]}, "mean_frequency_cm-1": 529, "mean_frequency_by_element_cm-1": {"Mg": 310, "Fe": 211, "P": 645, "O": 535}, "debye_temperature_of_the_mean_frequency_K": 1014, "widest_gap_cm-1": 105, "branch_groups": [{"branches": 56, "range_cm-1": [0, 424], "kinetic_energy_percent": {"O": 66, "P": 14, "Fe": 10}}, {"branches": 6, "range_cm-1": [432, 467], "kinetic_energy_percent": {"O": 67, "P": 29}}, {"branches": 14, "range_cm-1": [490, 597], "kinetic_energy_percent": {"O": 74, "P": 23}}, {"branches": 2, "range_cm-1": [655, 678], "kinetic_energy_percent": {"O": 50, "P": 49}}, {"branches": 2, "range_cm-1": [695, 709], "kinetic_energy_percent": {"P": 64, "O": 36}}, {"branches": 2, "range_cm-1": [729, 755], "kinetic_energy_percent": {"P": 51, "O": 49}}, {"branches": 2, "range_cm-1": [777, 808], "kinetic_energy_percent": {"P": 72, "O": 28}}, {"branches": 2, "range_cm-1": [913, 915], "kinetic_energy_percent": {"O": 88, "P": 12}}, {"branches": 14, "range_cm-1": [995, 1164], "kinetic_energy_percent": {"O": 77, "P": 23}}, {"branches": 8, "range_cm-1": [1251, 1378], "kinetic_energy_percent": {"O": 60, "P": 40}}], "zero_point_energy_meV_per_atom": 98.3, "vibrational_free_energy_meV_per_atom": {"50 K": 98, "100 K": 97, "200 K": 90, "298 K": 78, "600 K": 8, "1000 K": -134}, "vibrational_entropy_J_per_K_mol_atoms": {"50 K": 0.9, "100 K": 3.5, "200 K": 9.7, "298 K": 15.2, "600 K": 28.2, "1000 K": 39.6}, "isochoric_heat_capacity_J_per_K_mol_atoms": {"50 K": 2.1, "100 K": 5.9, "200 K": 12.0, "298 K": 15.7, "600 K": 21.1, "1000 K": 23.3}, "isochoric_specific_heat_at_298_K_J_per_g_K": 0.712, "mean_on_site_force_constant_N_per_m": {"Mg": 155, "Fe": 177, "P": 1045, "O": 400}, "rms_displacement_along_one_axis_at_298_K_Å": {"Mg": 0.081, "Fe": 0.078, "P": 0.074, "O": 0.103}, "rms_displacement_along_one_axis_at_0_K_Å": {"Mg": 0.051, "Fe": 0.042, "P": 0.041, "O": 0.06}, "rms_displacement_by_axis_at_298_K_Å": {"Mg": {"a": 0.083, "b": 0.076, "c": 0.083}, "Fe": {"a": 0.079, "b": 0.08, "c": 0.075}, "P": {"a": 0.075, "b": 0.071, "c": 0.078}, "O": {"a": 0.1, "b": 0.104, "c": 0.101}}}, "structure": {"cell": {"a": 11.86, "b": 8.301, "c": 10.035, "beta": 119.12}, "sites": [["Mg", "4e", 0, 0.5497, 0.25], ["Fe", "4c", 0.25, 0.25, 0], ["P", "8f", 0.01, 0.2392, 0.4784], ["P", "8f", 0.1965, 0.009, 0.6957], ["O", "8f", 0.0316, 0.379, 0.4044], ["O", "8f", 0.0436, 0.2638, 0.9143], ["O", "8f", 0.0787, 0.1113, 0.1501], ["O", "8f", 0.1428, 0.1426, 0.5647], ["O", "8f", 0.198, 0.4241, 0.8185], ["O", "8f", 0.2284, 0.0788, 0.8452]], "relaxed_in": "r²SCAN+U (U = 2.5 eV on Fe)", "starting_structure": "a calculated one from the Materials Project"}, "ground_state": {"method": "r²SCAN+U", "program": "dft", "energy_above_hull_meV_per_atom": 0, "magnetic_order": "antiferromagnetic"}, "notes_on_the_results": {"notes": ["The zone's boundary is listed only where a wave doubles the cell. The softest mode there has 81% of its kinetic energy on O and 12% on Fe. O moves furthest.", "The forces are those of its calculated antiferromagnetic order at 0 K."]}, "run_times": {"this_property": ["r²SCAN+U single point, 253 runs (spin-polarised): from 23 s (36 atoms, 32 k-points) to 1.7 min (72 atoms, 16 k-points) on 16 vCPUs, summing to 4.0 h.", "PBEsol+U single point, 3 runs (36 atoms, spin-polarised): from 14 s (30 k-points) to 47 s (100 k-points) on 16 vCPUs (AMD EPYC), summing to 77 s.", "PBEsol+U search for the lowest filling of the orbitals (36 atoms, 9 k-points, spin-polarised, light settings): 17 s on 4 vCPUs (AMD EPYC).", "PBEsol+U relaxation (36 atoms, 30 k-points, spin-polarised, 7 steps): 23 s on 16 vCPUs (AMD EPYC).", "PBEsol+U single point with band energies, 2 runs (36 atoms, 100 k-points, spin-polarised): 45 s (bands at 76 k-points) and 57 s (bands at 70 k-points) on 16 vCPUs (AMD EPYC).", "PBEsol+U DFPT permittivity and Born charges with their ground state (36 atoms, 30 k-points, further k-points of its own for the field's response, spin-polarised): 5.2 min on 16 vCPUs (AMD EPYC).", "phonopy, phonon spectrum and thermal properties from given force constants (36 atoms): 55 s on 4 vCPUs (Intel Xeon).", "phonopy, phonon density of states from given force constants (36 atoms): 8 s on 4 vCPUs (AMD EPYC).", "phonopy, phonon dispersion from given force constants (36 atoms): 2 s on 4 vCPUs (AMD EPYC).", "Together these used 66 vCPU-hours."]}}